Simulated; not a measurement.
{"formula": "Cs2CdFe(CN)6", "space_group": "Fm-3m", "property": "refractive index and optical absorption", "method": {"name": "r²SCAN by independent particles, moved to HSE06's gap, without excitons, local fields, phonons or spin–orbit coupling", "program": "dft"}, "notes": ["The onsets share the error of HSE06's gap. In our tests on eight compounds of Cr, Fe, Co or Ni without moments, HSE06's gap was always wider than the measured one, by 0.5 to 2.3 eV, about as much as it lay above plain r²SCAN's.", "The remaining notes are on the crystal's structure and ground state.", "The gap in r²SCAN is typically 20 to 30% too narrow, by our tests."], "caution": "Some of these results are doubtful; see the notes after them.", "values": {"refractive_index_at_long_wavelengths": 1.71, "electronic_permittivity": 2.93, "refractive_index_at_589_nm": 1.74, "abbe_number": 39, "onset_of_direct_absorption_at_1_per_μm_eV": 5.96, "onset_above_band_gap_eV": 0.25, "onset_of_direct_absorption_at_10_per_μm_eV": 6.33, "direct_absorption_at_589_nm_per_μm": 0, "efficiency_of_an_ideal_solar_cell_0.5_μm_thick_by_direct_absorption_percent": 0.0}, "structure": {"cell": {"a": 10.711}, "sites": [["Cs", "8c", 0.25, 0.25, 0.25], ["Cd", "4a", 0, 0, 0], ["Fe", "4b", 0.5, 0.5, 0.5], ["C", "24e", 0.325, 0, 0], ["N", "24e", 0.216, 0, 0]], "relaxed_in": "r²SCAN", "starting_structure": "a calculated one from the Materials Project"}, "ground_state": {"method": "r²SCAN", "program": "dft", "energy_above_hull_meV_per_atom": 12, "magnetic_order": "none"}, "notes_on_the_results": {"notes": ["The shift to HSE06's gap, of 1.20 eV, is probably set by d or f levels. It would then be false for the other transitions, and this spectrum far from the real one.", "Every transition is moved up by 1.20 eV, which makes the least direct gap 5.92 eV, as in HSE06. The band gap in HSE06 is 5.71 eV, and without phonons nothing is absorbed between the two.", "The transition across r²SCAN's least direct gap, at X, is forbidden or nearly so: its Kane energy 2|p|²/m is under 0.01 eV. The first transition at that point whose mean Kane energy is 1 eV or more lies 0.49 eV higher.", "Up to 13 eV, the mean ε₂, smoothed, has 5 peaks, of which the lowest in energy and the most prominent are 3.8 at 6.8 eV, 2.8 at 7.5 eV, 6.4 at 9.4 eV and 2.6 at 12.7 eV.", "If this gap lies between the filled and the empty d levels of Fe, HSE06 may overstate it, since in pyrite it sets such levels over 1 eV farther apart than GW does (Zhang and Jiang, 2021, Front. Chem. 9, 747972). The onsets would then be too high, and the index too low."], "on_the_method": {"known_error": "In our test on pyrite, in which so large a shift was set by d levels, this method put the edge of absorption over 1 eV too high."}}, "run_times": {"this_property": ["HSE06 single point with band energies (16 atoms, 16 k-points, bands at 3 k-points): 15 s on 16 vCPUs (AMD EPYC).", "r²SCAN single point with independent-particle optics, 2 runs (16 atoms, 4×4×4 k-mesh): 13 s (1 k-point for the optics, 41 empty bands) and 2.0 min (65 empty bands) on 4 vCPUs (AMD EPYC).", "Together these used 13 vCPU-minutes."]}}